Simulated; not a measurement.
{"formula": "Y2HfO5", "space_group": "Pnma", "property": "electric field gradients and quadrupole couplings", "method": {"name": "r²SCAN", "program": "dft", "known_error": "In our tests on 74 crystals, 83 quadrupole couplings of various elements lay typically 10% from the measured ones, and within 25% four times in five, though small ones can be far off."}, "notes": ["The gradients are for atoms at rest. Vzz is the tensor's principal value of largest size. A coupling is the size of eQVzz/h, for the isotope's tabulated quadrupole moment Q (Stone, IAEA, INDC(NDS)-0833, 2021). A site's number counts its element's sites in the structure's order.", "Spin–orbit coupling is left out, which can move the gradients at and beside Hf. In our tests it moved some heavy elements' by next to nothing, and Bi's in Bi₂Se₃ by over half.", "The remaining notes are on the crystal's structure and ground state.", "The gap in r²SCAN is typically 20 to 30% too narrow, by our tests."], "caution": "Some of these results are doubtful; see the notes after them.", "values": {"sites": {"Y1": {"Vzz_1e21_V_per_m2": 9.86, "asymmetry": 0.52}, "Y2": {"Vzz_1e21_V_per_m2": 16.2, "asymmetry": 0.88}, "Hf": {"Vzz_1e21_V_per_m2": 15.8, "asymmetry": 0.38, "isotope": "177Hf", "quadrupole_coupling_size_MHz": 1289, "highest_NQR_line_MHz": 272}, "O1": {"Vzz_1e21_V_per_m2": 2.05, "asymmetry": 0.77, "Vzz_axis": "along b", "isotope": "17O", "quadrupole_coupling_size_MHz": 1.27, "highest_NQR_line_MHz": 0.348}, "O2": {"Vzz_1e21_V_per_m2": 0.56, "asymmetry": 0.49, "Vzz_axis": "at 57° to its shortest bond (to Hf)", "isotope": "17O", "quadrupole_coupling_size_MHz": 0.347, "highest_NQR_line_MHz": 0.1}, "O3": {"Vzz_1e21_V_per_m2": -1.64, "asymmetry": 0.04, "Vzz_axis": "at 40° to its shortest bond (to Hf)", "isotope": "17O", "quadrupole_coupling_size_MHz": 1.01, "highest_NQR_line_MHz": 0.304}, "O4": {"Vzz_1e21_V_per_m2": -2.32, "asymmetry": 0.19, "Vzz_axis": "at 39° to its shortest bond (to Y)", "isotope": "17O", "quadrupole_coupling_size_MHz": 1.44, "highest_NQR_line_MHz": 0.428}, "O5": {"Vzz_1e21_V_per_m2": 0.91, "asymmetry": 0.21, "Vzz_axis": "at 70° to its shortest bond (to Hf)", "isotope": "17O", "quadrupole_coupling_size_MHz": 0.563, "highest_NQR_line_MHz": 0.167}}}, "structure": {"cell": {"a": 7.484, "b": 3.73, "c": 15.696}, "sites": [["Y", "4c", 0.0967, 0.25, 0.0887], ["Y", "4c", 0.1374, 0.25, 0.7406], ["Hf", "4c", 0.1266, 0.25, 0.4285], ["O", "4c", 0.3033, 0.25, 0.3309], ["O", "4c", 0.3591, 0.25, 0.5041], ["O", "4c", 0.4077, 0.25, 0.1545], ["O", "4c", 0.3986, 0.25, 0.6795], ["O", "4c", 0.4051, 0.25, 0.9688]], "relaxed_in": "r²SCAN", "starting_structure": "a calculated one from the Materials Project"}, "ground_state": {"method": "r²SCAN", "program": "dft", "energy_above_hull_meV_per_atom": 33, "magnetic_order": "none"}, "notes_on_the_results": {"notes": ["By Löwdin's projections, O1's p orbital along the axis of Vzz holds 1.66 electrons, and the two across it 1.68 each on average; O3's p orbital along the axis of Vzz holds 1.70 electrons, and the two across it 1.68 each on average; O4's p orbital along the axis of Vzz holds 1.70 electrons, and the two across it 1.67 each on average. These counts move charge from anions to cations, so they compare only between sites with like neighbours, and to about 0.03 electron. In our tests an imbalance of under 0.2 electron followed the gradient poorly.", "Where the asymmetry is near 1, Vzz's sign and axis say little.", "The remaining notes are on the crystal's structure and ground state.", "Learned potentials relaxed some other structures of this formula and put them higher, and DFT didn't calculate them, so one may still be lower."]}, "run_times": {"this_property": ["r²SCAN single point with electric field gradients (32 atoms, 100 k-points): 16 s on 16 vCPUs (AMD EPYC).", "r²SCAN single point (32 atoms, 100 k-points): 26 s on 16 vCPUs (AMD EPYC).", "Together these used 11 vCPU-minutes."]}}